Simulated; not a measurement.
{"what": "The least recoil energy that knocks S off a surface, as in sputtering and in the ion step of plasma atomic layer etching", "surface": "a monolayer of MoS₂, then modified (added F: 8 in the cell, or 5.7 per nm²)", "kick": "It's given to the S atom, along the outward normal.", "series": "Other records change the material, its ending, the modifier, its coverage, the kicked atoms or the angle.", "method": "Born–Oppenheimer molecular dynamics in plane-wave PAW DFT, with r²SCAN in VASP, a cutoff of 400 eV and no dipole correction. Here a spin-polarised state is the lower after only a small stretch, so it was also tried at every fifth step until it was found. The cell has Γ alone, Gaussian smearing of 0.08 eV, whose free energy it follows, and the PAW files F, Mo and S.", "search": "The kicked atoms are given one common velocity, and the rest start still, at 0 K. Velocity Verlet moves them on VASP's forces, with no thermostat and a time step that keeps each move under about 0.1 Å. As bonds stretch, the electrons are solved again from spin-polarised starts, and a lower state is taken. A trial near the threshold then goes back to about where that state became the lower. The energy that it still gains is added to the outward motion of the kicked atoms and their ligands. A trial ends once the leading atom has turned back, or has come clear, with whatever it carries, by 2.5 Å more than the covalent radii's sum and at least 4 Å, or by 0.8 Å less once it's over the whole slab and pulled by under 0.2 eV/Å. One that does neither in 1.6 ps or 700 steps, or that nears the slab's next image, counts as not leaving. One that is clear counts as leaving if it has energy to spare. That is its kinetic energy along the normal, less the binding that remains and the numerical drift of the total energy, of which a hot molecule, or one with atoms that weren't kicked, is charged only its rise's share. The binding comes from the slab and the fragment calculated apart, each neutral and as it stands. Kicks are tried until one that takes it off and one that doesn't lie within 6%. That assumes that a stronger kick never does less, which can fail where the atom runs into others or can take them with it.", "limits": "This is one site and one direction, and counts only the first flight. What leaves is taken to be neutral, and the electrons stay in their lowest state that was found. Their total spin is free to change, which a real flight may be too quick for, and would then cost more. There are no vibrations, which would spread the threshold, and no spin–orbit coupling, which would lower it for a heavy open-shell atom. It isn't the ion energy at which sputtering begins, since an ion passes on only part of its energy, and that has to be turned outwards.", "check_against_measurements": "Three thresholds in r²SCAN were checked against electron-beam damage. A threshold's largest part is the energy to free an atom, which was checked by 24 elements' cohesive energies, without zero-point or spin–orbit terms. In r²SCAN those are a mean of 0.36 eV (6%) off, and the differences between elements 0.51 eV (25%), of which 94% have the right sign. The three thresholds meet the marks that were set beforehand, and those differences miss theirs, of 20%. Neither check has a surface of this sort, so it's unchecked.", "slab": "Mo₁₆F₈S₃₂, over 140 Å². The sheet has the bulk crystal's lattice, and hangs free. The modified layer is the lowest, in r²SCAN+rVV10 in our DFT code, of those that learned potentials proposed after 13,491 trial structures. A plasma leaves a layer that is less ordered, and often thicker. Its lattice is r²SCAN+rVV10's, from our DFT code. Its free atoms were relaxed in r²SCAN in VASP, to a largest force of 0.04 eV/Å.", "threshold_in_r²SCAN": {"no_threshold": "The search was stopped unfinished, for want of computing time. A kick of 0.468 eV took the S off, as S₂F. One of 0.4308 eV didn't."}, "the_kicked_atoms": {"about": "In r²SCAN, before the kick. Bonds are judged by distance, up to 1.25 times the covalent radii's sum, but none is counted between a compound's cations, and only one for an H on a non-metal.", "kicked_mass_Da": 32.1, "depth_of_the_S_under_the_highest_atom_Å": 1.48, "bonds_to_the_rest_Å": {"S–S": [1.87]}, "the_slab's_gap_on_these_k_points_eV": 0.32}, "frozen_removal_energy": {"about": "The energy to take the kicked atoms far away with every atom frozen, theirs and the slab's, as single points on the r²SCAN structure. The slab and the free atoms are each neutral, and each the lowest that a few starting spins led to. The other methods start from r²SCAN's electronic states, and only rVV10 has long-range dispersion. Nothing relaxes, so it's more than a desorption energy.", "eV": {"r²SCAN": 3.75, "r²SCAN+rVV10": 3.87, "PBEsol": 4.16, "RPBE": 3.45, "HSE06": 3.75}, "the_methods": "agree that it costs energy", "spread_eV": 0.71, "spread_%_of_r²SCAN's": 18.9, "moments_in_r²SCAN_μB": {"free S": 2, "the slab that is left": 0.06}, "note": "HSE06's value counts from a spin-polarised run of the whole slab, which ended with no net moment, but 0.11 eV under the run without spin."}, "trials_in_r²SCAN": [{"kick_eV": 0.4308, "outcome": "the S turned back", "after_fs": 377, "steps_calculated": 117, "highest_rise_Å": 1.5, "gained_by_changes_of_spin_state_eV": 0.01, "drift_of_the_total_energy_%_of_the_kick": 2.7}, {"kick_eV": 0.468, "outcome": "S₂F leaves", "after_fs": 544, "steps_calculated": 168, "highest_rise_Å": 2.65, "kinetic_energy_along_the_normal_eV": 0.08, "binding_that_remains_eV": 0.03, "spare_eV": 0.05, "gained_by_changes_of_spin_state_eV": 0.01, "drift_of_the_total_energy_%_of_the_kick": 7.2}, {"kick_eV": 0.4878, "outcome": "S₂F leaves", "after_fs": 498, "steps_calculated": 154, "highest_rise_Å": 2.71, "kinetic_energy_along_the_normal_eV": 0.12, "binding_that_remains_eV": 0.02, "spare_eV": 0.09, "gained_by_changes_of_spin_state_eV": 0.01, "drift_of_the_total_energy_%_of_the_kick": 7.4}, {"kick_eV": 0.5084, "outcome": "S₂F leaves", "after_fs": 466, "steps_calculated": 144, "highest_rise_Å": 2.79, "kinetic_energy_along_the_normal_eV": 0.13, "binding_that_remains_eV": 0.01, "spare_eV": 0.11, "gained_by_changes_of_spin_state_eV": 0.01, "drift_of_the_total_energy_%_of_the_kick": 4.6}, {"kick_eV": 0.6, "outcome": "S₂F leaves", "after_fs": 328, "steps_calculated": 102, "highest_rise_Å": 2.77, "kinetic_energy_along_the_normal_eV": 0.23, "binding_that_remains_eV": 0.03, "spare_eV": 0.19, "gained_by_changes_of_spin_state_eV": 0.01, "drift_of_the_total_energy_%_of_the_kick": 2.1}], "the_slowest_flight_that_left": {"about": "In r²SCAN, after the kick of 0.468 eV. The rise, the kinetic energy and the pull are along the normal, for the centre of mass of the kicked atoms with any ligands that hung on them, less any that have broken away. Their moment is that within the PAW spheres, which hold only part of it.", "columns": ["fs", "rise_Å", "kinetic_energy_eV", "the_cell's_potential_energy_eV", "pull_back_eV_per_Å", "moment_μB"], "rows": [[37.46, 0.54, 0.25, 0.12, 0.3, 0.0], [89.77, 1.01, 0.09, 0.16, 0.15, 0.19], [197.65, 1.51, 0.02, 0.31, 0.13, 0.27], [354.56, 2.01, 0.02, 0.04, -0.21, 0.3], [501.67, 2.51, 0.04, 0.18, -0.25, 0.3]], "hardest_pull_eV_per_Å": 0.7, "at_a_rise_of_Å": 0.18, "as_S₂F_comes_clear": {"angle_from_the_normal_deg": 21, "kinetic_energy_of_its_sideways_motion_eV": 0.01, "kinetic_energy_of_its_rotation_and_vibration_eV": 0.02, "kinetic_energy_of_the_slab_eV": 0.16, "largest_move_of_an_atom_of_the_slab_Å": 1.07}}, "tests_of_the_method": {"The frozen removal energy in r²SCAN on a shifted 2×2 mesh": {"eV": 3.76, "difference_eV": 0.0, "difference_%": 0.1}}, "structure": {"about": "In Å, with atoms counted from 0.", "cell": [[12.693, 0.0, 0.0], [-6.346, 10.992, 0.0], [0.0, 0.0, 22.3]], "symbols": ["S", "S", "S", "S", "S", "S", "S", "S", "S", "S", "S", "S", "S", "S", "S", "S", "Mo", "Mo", "Mo", "Mo", "Mo", "Mo", "Mo", "Mo", "Mo", "Mo", "Mo", "Mo", "Mo", "Mo", "Mo", "Mo", "S", "S", "S", "S", "S", "S", "S", "S", "S", "S", "S", "S", "S", "S", "S", "S", "F", "F", "F", "F", "F", "F", "F", "F"], "positions": [[1.589, 0.943, 2.039], [0.016, 3.679, 2.027], [-1.617, 6.363, 1.961], [-3.189, 9.193, 1.993], [4.751, 0.903, 2.025], [3.156, 3.676, 2.029], [1.585, 6.471, 1.965], [-0.038, 9.152, 1.992], [7.932, 0.859, 2.061], [6.347, 3.632, 2.013], [4.792, 6.36, 1.958], [3.22, 9.146, 1.979], [11.115, 0.904, 2.017], [9.519, 3.634, 2.012], [7.935, 6.393, 1.97], [6.368, 9.192, 1.988], [-0.006, 1.845, 3.593], [-1.588, 4.575, 3.566], [-3.183, 7.324, 3.529], [-4.759, 10.081, 3.575], [3.18, 1.845, 3.599], [1.586, 4.646, 3.578], [-0.103, 7.389, 3.452], [-1.618, 10.069, 3.548], [6.358, 1.799, 3.581], [4.761, 4.575, 3.565], [3.277, 7.387, 3.448], [1.642, 11.541, 7.775], [9.505, 1.798, 3.576], [7.933, 4.572, 3.556], [6.358, 7.323, 3.526], [4.795, 10.068, 3.537], [1.584, 0.92, 5.144], [0.007, 3.707, 5.138], [-1.587, 6.436, 5.086], [-3.17, 9.145, 5.109], [4.774, 0.874, 5.143], [3.166, 3.709, 5.138], [1.588, 6.62, 5.012], [3.541, 11.15, 9.626], [7.931, 0.733, 5.018], [6.353, 3.657, 5.116], [4.761, 6.437, 5.083], [5.248, 11.314, 8.881], [11.095, 0.872, 5.13], [9.511, 3.654, 5.116], [7.932, 6.417, 5.104], [6.341, 9.145, 5.106], [2.862, 10.259, 7.113], [0.504, 13.022, 7.569], [3.435, 9.021, 4.749], [0.842, 11.381, 9.453], [-0.259, 9.023, 4.76], [0.385, 10.238, 7.256], [2.992, 12.827, 7.477], [3.156, 12.574, 10.363]], "held_atoms": [], "kicked_atoms": [43], "direction_of_the_kick": [0, 0, 1], "moves_of_over_0.2_Å_by_the_end_of_the_trial_at_0.468_eV": {"Mo 27": [-0.57, 0.19, -0.14], "S 39": [0.02, 0.28, 2.81], "S 43": [-0.01, -0.01, 2.65], "F 48": [-0.29, 0.34, 0.8], "F 49": [-1.0, -0.21, -0.11], "F 51": [0.09, 0.53, 0.04], "F 53": [-0.5, 0.05, 0.32], "F 54": [-0.94, 0.5, 0.09], "F 55": [-0.43, 0.17, 1.65]}}, "run_times": ["r²SCAN relaxation in VASP (56 atoms): 963 s on 16 vCPUs (Intel Xeon).", "single point in VASP (r²SCAN), 8 runs (53 to 56 atoms): 161 to 1,002 s each on 16 vCPUs (AMD EPYC, Intel Xeon).", "single points of a free atom or molecule in VASP, in several spin states (r²SCAN), 5 runs (1 to 3 atoms): 22 to 117 s each on 16 vCPUs (AMD EPYC).", "a leg of a r²SCAN trajectory in VASP, 23 runs (56 atoms): 886 to 5,099 s each on 16 vCPUs (AMD EPYC).", "single points in VASP (r²SCAN, r²SCAN+rVV10, PBEsol, RPBE), 2 runs (55 to 56 atoms): 191 to 249 s each on 16 vCPUs (AMD EPYC).", "single points of a free atom or molecule in VASP, in several spin states (r²SCAN, r²SCAN+rVV10, PBEsol, RPBE) (1 atoms): 101 s on 16 vCPUs (AMD EPYC).", "r²SCAN single point in VASP, with Bader's charges by critic2 (56 atoms): 163 s on 16 vCPUs (AMD EPYC).", "single points in VASP (r²SCAN, HSE06), 2 runs (55 to 56 atoms): 445 to 639 s each on 16 vCPUs (AMD EPYC).", "single points of a free atom or molecule in VASP, in several spin states (r²SCAN, HSE06) (1 atoms): 87 s on 16 vCPUs (AMD EPYC)."]}